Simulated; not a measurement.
{"formula": "CsK2CuF6", "space_group": "P2_1/c", "property": "relaxed structure and formation energy", "method": {"name": "r²SCAN", "program": "dft", "known_error": "On oxides and halides in our tests, it missed measured formation enthalpies by 0.07 eV per atom and volumes by 1% on average. Its competing phases and elements may have used any of our builds. Put on one zero, their energies agreed within 0.13 meV per atom in nine of ten, but about one magnetic run in fifty ended in another state."}, "notes": ["The hull is built from a list of measured and predicted phases of these elements, in the same method. Most of those were relaxed by a learned potential and then loosely by DFT, which in a few left the potential's cell as it was.", "In our tests the cohesive energies of 22 transition metals missed by 0.4 eV per atom on average, and a compound carries its elements' errors in proportion.", "A label such as F1 counts that element's sites, in the structure's order.", "The formation energy is relative to bcc Cs, bcc K, fcc Cu and F₂ molecules.", "Our list of phases has no other structure of this formula, so none was compared.", "Its gap is called direct or indirect in the zone of the magnetic cell, which is twice as large as the crystal's primitive cell and folds its bands.", "r²SCAN can choose the wrong magnetic order, or give one to a crystal that really has none."], "caution": "Some of these results are doubtful; see the notes after them.", "values": {"formation_energy_eV_per_atom": -2.537, "energy_above_hull_meV_per_atom": 48, "cohesive_energy_eV_per_atom": 3.69, "band_gap_eV": 2.25, "gap_is_direct": true, "least_direct_gap_eV": 2.25, "density_g_per_cm3": 3.62, "volume_Å3_per_atom": 17.82, "magnetic_order": "antiferromagnetic", "kind_of_order_is_decided_in_this_method": true, "net_moment_μB_per_formula_unit": 0.0, "dimensions_of_bonding": 3, "is_polar": false, "nearest_neighbours_Å": {"Cu–F": 1.89, "K–F": 2.6, "Cs–F": 2.79}, "neighbours": {"Cs": "8 F at 2.79 to 3.51 Å [2 more F at 3.75 Å]", "K": "6 F at 2.60 to 2.71 Å [1 more F at 3.46 Å]", "Cu": "6 F (2 at 1.89, 2 at 1.90 and 2 at 1.91 Å) [CuF₆ octahedron]", "F1": "1 Cu at 1.89 Å, 2 K at 2.64 and 2.71 Å and 1 Cs at 2.79 Å", "F2": "1 Cu at 1.91 Å, 2 K at 2.61 and 2.68 Å and 2 Cs at 3.25 and 3.51 Å", "F3": "1 Cu at 1.90 Å, 2 K at 2.60 and 2.62 Å and 1 Cs at 3.01 Å"}, "shortest_distances_of_other_pairs_Å": {"K–Cu": 3.65, "Cs–K": 3.77, "K–K": 3.93}, "lowest_mixture_of_other_formulas": [{"formula": "K3CuF6", "space_group": "P2_1/c", "share_of_atoms": 0.5, "formation_energy_eV_per_atom": -2.57, "structure_is_from": "Alexandria"}, {"formula": "Cs2KCuF6", "space_group": "Fm-3m", "share_of_atoms": 0.5, "formation_energy_eV_per_atom": -2.6, "structure_is_from": "the Materials Project"}], "energy_above_that_mixture_meV_per_atom": 48}, "structure": {"cell": {"a": 6.165, "b": 6.739, "c": 10.456, "beta": 124.89}, "sites": [["Cs", "2a", 0, 0, 0], ["K", "4e", 0.2211, 0.0216, 0.7283], ["Cu", "2d", 0.5, 0, 0.5], ["F", "4e", 0.2295, 0.1519, 0.486], ["F", "4e", 0.2403, 0.6959, 0.87], ["F", "4e", 0.4437, 0.1318, 0.3224]], "relaxed_in": "r²SCAN", "before_relaxation": {"source": "a calculated one from the Alexandria database", "space_group": "P2_1/c", "cell": {"a": 6.223, "b": 6.775, "c": 10.791, "beta": 124.25}, "sites": [["Cs", "2a", 0, 0, 0], ["K", "4e", 0.2201, 0.0289, 0.7285], ["Cu", "2d", 0.5, 0, 0.5], ["F", "4e", 0.2202, 0.1504, 0.4808], ["F", "4e", 0.2521, 0.7157, 0.8887], ["F", "4e", 0.4275, 0.1133, 0.3143]]}}, "notes_on_the_results": {"notes": ["DFT reaches this structure both by itself and after a learned potential has taken the relaxation's first steps. No distortion of lower symmetry was looked for, except any that an order of spins or orbitals brings, so the crystal may be unstable against one.", "The lowest orders that were compared lie within 1 meV per magnetic atom of each other, so in this method the crystal would order only below about 10 K, if at all, unless other pairs of spins couple more strongly.", "Without a U, the gap in r²SCAN of a compound with moments on an open d shell can be several times too narrow."]}, "run_times": {"relaxation_and_ground_state": ["The learned potential PET-MAD, first guess at the structure, which DFT may not use (20 atoms): 18 s on 4 vCPUs (AMD EPYC).", "r²SCAN single point, 11 runs (spin-polarised): from 4 s (20 atoms, 24 k-points, light settings) to 39 s (40 atoms, 54 k-points) on 16 vCPUs, summing to 3.2 min.", "r²SCAN single point, 6 runs (20 atoms, 24 k-points): from 17 s (light settings) to 37 s (spin-polarised, light settings) on 4 vCPUs (Intel Xeon), summing to 2.9 min.", "r²SCAN relaxation, 2 runs (20 atoms, spin-polarised): 13 s (24 k-points, 6 steps) and 44 s (60 k-points, 7 steps) on 16 vCPUs (Intel Xeon).", "r²SCAN single point with band energies, 2 runs (40 atoms, 54 k-points, spin-polarised): 90 s (bands at 48 k-points) and 2.2 min (bands at 87 k-points) on 16 vCPUs (Intel Xeon).", "Together these used 2.3 vCPU-hours."]}}